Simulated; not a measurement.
{"formula": "Sr3Si2As4", "space_group": "C2/c", "property": "point defect", "of": {"defect": "Te on As's site", "site": ["As", "8f", 0.245, 0.4334, 0.2523]}, "method": {"name": "DD-RSH-CAM supercell at one k-point, with the atoms held where r²SCAN+rVV10 left them after a search in PBEsol, and corrected for its size", "program": "VASP 6.6.1, with our DFT code for the band gap and the permittivities, and pydefect 0.10.1 for the correction", "known_error": "Seventeen donors' levels were 0.19 eV from measured ones on average, but the six deeper than 0.1 eV were 0.4 off and the worst 1.7."}, "notes": ["Only the nearest neighbours are listed, so longer bonds may be left out.", "A shallow level's depth isn't the hybrid's own, since the model takes its mass and permittivity from the study in r²SCAN.", "The remaining notes are on the crystal's structure and ground state.", "The gap in r²SCAN+rVV10 is typically 20 to 30% too narrow, by our tests."], "caution": "Some of these results are doubtful; see the notes after them.", "values": {"host_band_gap_eV": 1.59, "stable_charges": [1, 0], "transition_levels": [{"charges": "+1/0", "above_valence_band_eV": 1.56, "below_conduction_band_eV": 0.03, "kind": "shallow donor"}]}, "structure": {"cell": {"a": 9.197, "b": 16.824, "c": 7.373, "beta": 122.49}, "sites": [["Sr", "4e", 0, 0.0582, 0.25], ["Sr", "4e", 0, 0.5655, 0.25], ["Sr", "4e", 0, 0.8136, 0.25], ["Si", "8f", 0.1514, 0.3209, 0.3441], ["As", "8f", 0.245, 0.4334, 0.2523], ["As", "8f", 0.2467, 0.1968, 0.2816]], "relaxed_in": "r²SCAN+rVV10", "starting_structure": "a measured one from the Crystallography Open Database"}, "ground_state": {"method": "r²SCAN+rVV10", "program": "our DFT code", "energy_above_hull_meV_per_atom": 0, "magnetic_order": "none"}, "notes_on_the_results": {"notes": ["Charges from +1 to −1 were calculated, in a supercell of 54 atoms whose images lie 10.5 Å apart. There, at one mean-value k-point, away from Γ, VASP relaxed ten defect structures with PBEsol, and then, with r²SCAN+rVV10, the best at each charge that the defect held. A relaxation stops, often at its first step in the second functional, once it is predicted to gain under 4 meV more in the first or 8 meV in the second, and that gain is counted. One that runs out of steps may have up to 50 meV left. The size correction (after Kumagai and Oba) uses a static permittivity of 13.2 to 15.1 by axis. Of two sites it is on the one that is lowest at a charge of +1, by 0.28 eV in PBEsol. Its other charges were started only there, and on another site its levels may differ.", "VASP then ran DD-RSH-CAM on two of the defect's structures and on the perfect cell, with the atoms held. Those are the states that were stable in r²SCAN or might become so, and the hybrid hasn't tested any other charge. The valence-band top is the perfect cell's highest level, moved by r²SCAN's step from its k-point to the true top, and the gap of 1.6 eV is DD-RSH-CAM's by our DFT code. DD-RSH-CAM's share of exact exchange falls from 100% at short range to 12% at long range, which is the inverse of the crystal's electronic permittivity, and is half way between at 0.4 Å.", "As the Fermi level rises through the gap, the defect's charge goes from +1 to 0. (+1/0) is shallow: no deeper state of its electron was found, and a hydrogen-like model with a calculated band mass of 0.41 free-electron masses binds it by roughly 0.027 eV. No negative state was found to be stable in the gap.", "Counting from the valence-band top, the study from r²SCAN+rVV10's energies, in HSE06's gap of 1.5 eV, has (+1/0) shallow, about 0.027 eV from the conduction-band bottom by a hydrogen-like model.", "At a charge of +1, it has 1 Si at 2.59 Å, where As had 1 Si at 2.33 Å.", "In DD-RSH-CAM some of the charge is in a band at a charge of 0, so that state is left out.", "At a charge of −1 the extra electrons spread widely from each of the search's usual starting structures that settled in PBEsol, whose conduction band lies too low. So three distorted starting structures were relaxed again at a k-point where that band lies 0.11 eV higher. None gave a settled structure with those electrons localised in the gap. A DX centre isn't ruled out.", "These further numbers aren't settled. A state at a charge of 0 isn't counted, since some of the charge is in a band. If it is counted, then by DD-RSH-CAM's own states, at +1 and 0, (+1/0) lies 0.16 eV inside the conduction band. The energy of so spread an electron depends on the cell. At its one k-point, the perfect crystal's lowest empty level lies 0.51 eV above the conduction-band bottom, and the electron gains up to 0.19 eV by exchange with itself."]}, "run_times": {"this_property": ["Our DFT code, r²SCAN DFPT permittivity and Born charges with their ground state (18 atoms, 48 k-points, further k-points of its own for the field's response): 6 s on one H100 GPU.", "Our DFT code, RPA@r²SCAN dielectric matrix at one q-point with its ground state (18 atoms, 3 k-points, 2,007 empty bands, 150 eV screening cutoff): 2.0 min on 16 vCPUs (AMD EPYC).", "Our DFT code, DD-RSH-CAM single point (18 atoms, 36 k-points): 2.6 min on 32 vCPUs (AMD EPYC).", "Our DFT code, DD-RSH-CAM's screened stand-in single point with band energies (18 atoms, 36 k-points, bands at 6 k-points): 3.5 min on 32 vCPUs (AMD EPYC).", "Our DFT code, r²SCAN single point (18 atoms, 3×3×3 k-mesh): 10 s on 4 vCPUs (AMD EPYC).", "Our DFT code, r²SCAN single point (18 atoms, 90 k-points): 10 s on 16 vCPUs (AMD EPYC).", "Our DFT code, r²SCAN single point with band energies (18 atoms, 3×3×3 k-mesh, bands at 66 k-points): 15 s on 16 vCPUs (AMD EPYC).", "Our DFT code, r²SCAN single point with band energies, 2 runs (18 atoms): 11 s (3×3×3 k-mesh, bands at 5 k-points) and 20 s (40 k-points, bands at 4 k-points) on 4 vCPUs (AMD EPYC).", "Our DFT code, HSE06 single point with band energies (18 atoms, 36 k-points, bands at 5 k-points): 3.0 min on 32 vCPUs (AMD EPYC).", "Our DFT code, r²SCAN DFPT Γ-point phonons, permittivity and Born charges with their ground state (18 atoms, 48 k-points, further k-points of its own for the field's response): 3.0 min on 16 vCPUs (AMD EPYC).", "pydefect, finite-size charge corrections, 10 runs: 2 to 5 s each on 4 vCPUs (AMD EPYC), summing to 39 s.", "Its runs, timed or not, include those on the perfect crystal, and the semilocal search for the defect's structures."]}}